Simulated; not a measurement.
{"formula": "K2NaInAs2", "space_group": "Ibam", "property": "electric field gradients and quadrupole couplings", "method": {"name": "r²SCAN+rVV10", "program": "dft", "known_error": "In our tests on 74 crystals, 83 quadrupole couplings of various elements lay typically 10% from the measured ones, and within 25% four times in five, though small ones can be far off."}, "notes": ["The gradients are for atoms at rest. Vzz is the tensor's principal value of largest size. A coupling is the size of eQVzz/h, for the isotope's tabulated quadrupole moment Q (Stone, IAEA, INDC(NDS)-0833, 2021).", "Spin–orbit coupling is left out, which can move the gradients at and beside In. In our tests it moved some heavy elements' by next to nothing, and Bi's in Bi₂Se₃ by over half.", "The remaining notes are on the crystal's structure and ground state.", "A real form can lie above another if it is made at high pressure or temperature. DFT can also misrank two forms, as r²SCAN puts rutile above anatase, and hcp Co above bcc.", "The gap in r²SCAN+rVV10 is typically 20 to 30% too narrow, by our tests."], "caution": "The crystal's structure or ground state is in some doubt; see the notes after the results.", "structure": {"cell": {"a": 6.72, "b": 15.215, "c": 6.738}, "sites": [["K", "8j", 0.2385, 0.175, 0], ["Na", "4a", 0, 0, 0.25], ["In", "4b", 0.5, 0, 0.25], ["As", "8j", 0.2192, 0.398, 0]], "relaxed_in": "r²SCAN+rVV10", "starting_structure": "a measured one from the Crystallography Open Database"}, "values": {"sites": {"K": {"Vzz_1e21_V_per_m2": -1.13, "asymmetry": 0.14, "isotope": "39K", "quadrupole_coupling_size_MHz": 1.64, "highest_NQR_line_MHz": 0.824}, "Na": {"Vzz_1e21_V_per_m2": 0.71, "asymmetry": 0.14, "isotope": "23Na", "quadrupole_coupling_size_MHz": 1.78, "highest_NQR_line_MHz": 0.892}, "In": {"Vzz_1e21_V_per_m2": 1.53, "asymmetry": 0.05, "isotope": "115In", "quadrupole_coupling_size_MHz": 28.6, "highest_NQR_line_MHz": 4.76}, "As": {"Vzz_1e21_V_per_m2": -14.9, "asymmetry": 0.11, "Vzz_axis": "at 87° to its shortest bond (to In)", "isotope": "75As", "quadrupole_coupling_size_MHz": 112, "highest_NQR_line_MHz": 56.0}}}, "ground_state": {"method": "r²SCAN+rVV10", "program": "dft", "energy_above_hull_meV_per_atom": 9, "magnetic_order": "none"}, "notes_on_the_results": {"notes": ["Among the atoms of As, Vzz lies along 2 different directions.", "By Löwdin's projections, As's p orbital along the axis of Vzz holds 1.66 electrons, and the two across it 1.33 each on average. These counts move charge from anions to cations, so they compare only between sites with like neighbours, and to about 0.03 electron. In our tests such counts followed large changes of a gradient, but not always those of about 10%.", "The remaining notes are on the crystal's structure and ground state.", "The crystal lies 9 meV per atom above another structure of this formula, one built by analogy with a form of K₂LiInAs₂, in space group Cmce."]}, "run_times": {"this_property": ["r²SCAN+rVV10 single point with electric field gradients (12 atoms, 120 k-points): 23 s on 4 vCPUs (AMD EPYC).", "r²SCAN+rVV10 single point (12 atoms, 120 k-points): 39 s on 4 vCPUs (AMD EPYC).", "Together these used 4.1 vCPU-minutes."]}}